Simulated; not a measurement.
{"formula": "Sc4AlN3", "space_group": "P6_3/mmc", "property": "band gap", "method": {"name": "HSE06, without phonons or spin–orbit coupling", "program": "dft", "known_error": "In our tests HSE06 closed several narrow gaps, of up to 0.3 eV, and an optical one of 0.75 eV. A zero can also be false where the real crystal has a lower symmetry."}, "notes": ["The calculation keeps the crystal's symmetry, so it could miss a gap that needs orbitals or charges to order, or atoms to pair."], "values": {"band_gap_eV": 0.0}, "structure": {"cell": {"a": 3.194, "c": 24.895}, "sites": [["Sc", "4e", 0, 0, 0.1524], ["Sc", "4f", "1/3", "2/3", 0.0507], ["Al", "2c", "1/3", "2/3", 0.25], ["N", "2a", 0, 0, 0], ["N", "4f", "1/3", "2/3", 0.6063]], "relaxed_in": "r²SCAN", "starting_structure": "a calculated one, made by putting other elements into a structure from the Materials Project or the Crystallography Open Database and relaxing it with the learned potential PET-OMat"}, "ground_state": {"method": "r²SCAN", "program": "dft", "energy_above_hull_meV_per_atom": 38, "band_gap_eV": 0.0, "magnetic_order": "none"}, "run_times": {"this_property": ["HSE06 single point with band energies (16 atoms, 162 k-points, bands at 8 k-points): 3.5 min on 16 vCPUs (AMD EPYC)."]}}